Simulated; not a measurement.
{"formula": "CsKPaF6", "space_group": "P-31c", "property": "refractive index and optical absorption", "method": {"name": "r²SCAN by independent particles, moved to HSE06's gap, without excitons, local fields, phonons or spin–orbit coupling", "program": "dft", "known_error": "We have no test on magnets, and in our tests on 54 other crystals with direct gaps over 1.2 eV, it missed the refractive index measured below the gap by 3% on average."}, "notes": ["In a magnet one shift for all transitions is crude, and those within an ion's own shell, which colour many such crystals, are missing. With Pa, spin–orbit coupling could lower the edge by anything from almost nothing to about 1.2 eV, and no value from this spectrum is corrected for that. If p, d or f levels of Pa form a band edge, spin–orbit coupling mixes them, which can brighten a weak or forbidden transition, though not one that parity forbids, and can shrink the spread between polarisations. r²SCAN misplaces the f levels of Pa, so the transitions from or to them are unreliable.", "Spin–orbit coupling, which is left out, splits a partly filled f shell, and may change the gap and this spectrum markedly.", "The onsets share the error of HSE06's gap. We have no test on such magnets, and in our tests on four magnetic dioxides of actinides HSE06 missed the measured gap by 0.3 eV on average.", "The remaining notes are on the crystal's structure and ground state.", "Few compounds of Pa have been made, so a missing competing phase is likelier than usual.", "A partly filled 5f shell has several states in r²SCAN, and a calculation can end in one that is up to 0.1 eV per atom above the lowest, with another gap and another ranking of the magnetic orders.", "r²SCAN puts the filled 5f levels of protactinium too high and the empty ones too low, so the real gap may be much wider than r²SCAN's, as it was by 1.5 to 2 eV in our tests of three dioxides.", "With spin–orbit coupling a gap in r²SCAN is usually too narrow, so it needn't be nearer the real one than the gap without.", "r²SCAN can choose the wrong magnetic order, or give one to a crystal that really has none."], "caution": "The crystal's structure or ground state is in some doubt; see the notes after the results.", "structure": {"cell": {"a": 6.698, "c": 11.57}, "sites": [["Cs", "2b", 0, 0, 0], ["K", "2c", "1/3", "2/3", 0.25], ["Pa", "2d", "2/3", "1/3", 0.25], ["F", "12i", 0.05, 0.3976, 0.6472]], "relaxed_in": "r²SCAN", "starting_structure": "a calculated one from the Alexandria database"}, "values": {"refractive_index_at_long_wavelengths": 1.4, "electronic_permittivity": 1.97, "refractive_index_at_589_nm": 1.41, "refractive_index_at_589_nm_by_polarisation": {"across c": 1.42, "along c": 1.4}, "birefringence_at_long_wavelengths": 0.014, "birefringence_at_589_nm": 0.014, "abbe_number": 62, "onset_of_direct_absorption_at_1_per_μm_eV": 4.93, "onset_above_band_gap_eV": 1.95, "onset_of_direct_absorption_at_10_per_μm_eV": 5.17, "direct_absorption_at_589_nm_per_μm": 0, "efficiency_of_an_ideal_solar_cell_0.5_μm_thick_by_direct_absorption_percent": 0.2}, "ground_state": {"method": "r²SCAN", "program": "dft", "energy_above_hull_meV_per_atom": 57, "magnetic_order": "ferromagnetic", "kind_of_order_is_decided_in_this_method": false}, "notes_on_the_results": {"notes": ["Every transition is moved up by 1.39 eV, which makes the least direct gap 2.99 eV, as in HSE06. That is also its band gap.", "The transition across r²SCAN's least direct gap, at Γ, is forbidden or nearly so: its Kane energy 2|p|²/m is under 0.01 eV. No transition at that point up to 3.0 eV higher has a mean Kane energy of 1 eV.", "Direct absorption that is under 1 per μm, but can still matter in a thick piece, begins at the least direct gap of 2.99 eV.", "Some polarisation reaches 1 per μm at 4.64 eV, and at 4.96 eV all of them do, a spread of 0.32 eV. By axis, it is first reached at 4.96 eV across c and 4.64 eV along c. In between, the strongest absorption falls back to 0.94 per μm, at 4.88 eV.", "Up to 10 eV, the mean ε₂, smoothed by 0.1 eV, has peaks of 0.54 at 5.2 eV and 1.6 at 9.3 eV.", "Sunlight (AM1.5G) offers 1.9 mA/cm² above the band gap of 2.99 eV, of which a film 500 nm thick on a mirror, with no reflection at its front, absorbs 0.1. With only the radiative loss of a perfect absorber with that gap, a film's efficiency would be 0.2%.", "The remaining notes are on the crystal's structure and ground state.", "The ground state's moments on protactinium are the spins alone, without the orbital moments that spin–orbit coupling brings. The real moments on protactinium, and their order, may be quite different, or they may vanish.", "The magnetic order is undecided, since the lowest states are too close to rank with confidence."]}, "run_times": {"this_property": ["HSE06 single point with band energies, 2 runs (18 atoms, 18 k-points, bands at 2 k-points, spin-polarised): 2.5 to 3.3 min each on 16 vCPUs (Intel Xeon).", "PBEsol+U single point, 2 runs (18 atoms, 12 k-points, spin-polarised): 17 to 19 s each on 4 vCPUs (Intel Xeon).", "PBEsol+U search for the lowest filling of the orbitals (18 atoms, 12 k-points, spin-polarised, light settings): 18 s on 4 vCPUs (Intel Xeon).", "r²SCAN single point with independent-particle optics, 2 runs (18 atoms, 144 k-points, spin-polarised): 49 s (1 k-point for the optics, 56 empty bands) and 13 min (106 empty bands, k·p interpolation between the k-points) on 16 vCPUs (Intel Xeon).", "Together these used 5.3 vCPU-hours."]}}